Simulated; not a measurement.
{"formula": "BaPbCdBr6", "space_group": "P-31c", "property": "orbital make-up of the electronic states", "method": {"name": "r²SCAN+rVV10, with Löwdin's projections of the states", "program": "our DFT code", "known_error": "In our tests on 61 crystals, our DFT code and VASP agreed within 0.05 eV on a centre and 1 point on a share nine times in ten, but another choice of orbitals often changes a share by 10 to 60% of itself, and typically moves a centre by 0.1 eV, or by 0.3 for an early metal's d and 0.7 for a metal's p."}, "notes": ["Our DFT code projects the states on free atoms' orbitals, made orthogonal by Löwdin's method, and our own script averages over energy, so counts and shares are approximate.", "A shell's centre is the mean energy of the middle 80% of its filled states, over all its element's atoms, and its marks are the means around their 10% and 90% points. Its count includes its share of the bonds, so a formally empty shell has one too.", "In our tests against measurement (in arXiv:1505.05245 and arXiv:2007.11150), r²SCAN put the d states of Zn and Cd 1.6 to 3.2 eV too high.", "Energies are from the valence-band top, and states are counted down to −17 eV. A shell may have gaps between its marks, so its centre is a mean and needn't be a level. Weight in a distant band can pull a mark far out, and the centre too.", "The shares of the highest filled and the lowest empty state are means over any states that are degenerate with them. Those within 0.3 eV can differ, since a flatter band nearby can outweigh that state.", "The empty d shell of Ba is projected on for the shares, and not for the counts.", "The d shell of Ba is wide enough to take in part of the neighbours' states, so its weight in the filled states can be too high.", "These states are calculated without spin–orbit coupling, which would split Ba 5p, Br 4p and Pb 6p.", "The remaining notes are on the crystal's structure and ground state.", "Without spin–orbit coupling, the gap in r²SCAN+rVV10 of a halide of Tl or Pb is typically about 10% too narrow.", "With spin–orbit coupling a gap in r²SCAN+rVV10 is usually too narrow, so it needn't be nearer the real one than the gap without."], "caution": "Some of these results are doubtful; see the notes after them.", "values": {"filled_shells": {"Ba 5p": {"electrons_per_atom": 6.0, "centre_eV": -11.6, "lower_mark_eV": -12.1, "upper_mark_eV": -11.6}, "Pb 6s": {"electrons_per_atom": 2.0, "centre_eV": -6.04, "lower_mark_eV": -7.6, "upper_mark_eV": -0.1}, "Pb 6p": {"electrons_per_atom": 1.4, "centre_eV": null, "lower_mark_eV": null, "upper_mark_eV": -1.5}, "Cd 4d": {"electrons_per_atom": 10.0, "centre_eV": -7.23, "lower_mark_eV": -7.3, "upper_mark_eV": -7.1}, "Br 4p": {"electrons_per_atom": 5.6, "centre_eV": -1.42, "lower_mark_eV": -2.9, "upper_mark_eV": -0.5}}, "shares_within_0.3_eV_of_the_valence_band_top_percent": {"Br 4p": 80, "Pb 6s": 17, "Ba 5d": 2, "the rest": 1}, "shares_within_0.3_eV_of_the_conduction_band_bottom_percent": {"Br 4p": 20, "Ba 5d": 14, "Pb 6p": 5, "the rest": 62}, "shares_of_the_highest_filled_state_percent": {"Br 4p": 81, "Pb 6s": 17, "Ba 5d": 1, "the rest": 1}, "shares_of_the_lowest_empty_state_percent": {"Ba 5d": 27, "Br 4p": 16, "the rest": 57}}, "structure": {"cell": {"a": 7.451, "c": 13.526}, "sites": [["Ba", "2b", 0, 0, 0], ["Pb", "2c", "1/3", "2/3", 0.25], ["Cd", "2d", "2/3", "1/3", 0.25], ["Br", "12i", 0.0244, 0.3734, 0.6291]], "relaxed_in": "r²SCAN+rVV10", "starting_structure": "a calculated one from the Alexandria database"}, "ground_state": {"method": "r²SCAN+rVV10", "program": "our DFT code", "energy_above_hull_meV_per_atom": 71, "magnetic_order": "none"}, "notes_on_the_results": {"notes": ["Part of Pb 6p lies far down, among the s bands, which pull its lower mark down to −13.8 eV, and can pull its centre too, which comes out at −3.67 eV, so neither is given as a value.", "The highest energy at which Ba 5p holds most of the states is −11.56 eV, and the next band begins 4.20 eV above that.", "The rest of the states lies in shells that aren't named, such as most elements' outer s, or in no orbital, as between the atoms. At the conduction-band bottom it is so large that the named shells are a poor description. Most metals' empty p shells aren't projected on, so their neighbours' counts and shares take in part of that weight."]}, "run_times": {"this_property": ["Our DFT code, r²SCAN+rVV10 single point with density of states, 2 runs (18 atoms, 48 k-points, 324-point k-mesh for the density of states): 44 to 65 s each on 16 vCPUs (Intel Xeon).", "Of these, the runs added for the analysis of the shells (methods run: r²SCAN+rVV10) used 12 vCPU-minutes.", "Of these, the runs added for the analysis of the band edges (methods run: r²SCAN+rVV10) used 17 vCPU-minutes.", "A calculation may also rest on runs that weren't added for it."]}}